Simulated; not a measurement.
{"formula": "Au2GaAl", "space_group": "P2_1/c", "property": "Bader charges", "method": {"name": "r²SCAN, with Bader's analysis of the density", "program": "our DFT code", "known_error": "In our tests on over 100 crystals, our DFT code's and VASP's mean charges of an element differed by 0.01 e in the median, and by about 0.3 e at most, in perchlorates, where our DFT code's match a calculation with all the electrons."}, "notes": ["Sites are numbered by element in the order of the structure's list, and are given only where an element's atoms differ by 0.05 e or more.", "A Bader charge is not an oxidation state: in a salt it's usually smaller, and in an alloy it also counts how the atoms share the space.", "Our own script averages the atoms' charges, and gives any maximum of the density on a bond between two like atoms of a non-metal or metalloid to those atoms.", "Electrons between the atoms, as in an electride, count as an atom's unless the density has a maximum there.", "The values leave out spin–orbit coupling."], "values": {"mean_charges_e": {"Au": -1.25, "Ga": 0.59, "Al": 1.9}, "charges_of_unlike_sites_e": {"Au1": -1.41, "Au2": -1.08}, "mean_basin_volumes_Å3": {"Au": 25.8, "Ga": 16.4, "Al": 7.0}}, "structure": {"cell": {"a": 7.601, "b": 6.697, "c": 6.092, "beta": 104.62}, "sites": [["Au", "4e", 0.1112, 0.1984, 0.0214], ["Au", "4e", 0.3164, 0.6874, 0.6091], ["Ga", "4e", 0.359, 0.0533, 0.7826], ["Al", "4e", 0.1171, 0.5521, 0.8544]], "relaxed_in": "r²SCAN", "starting_structure": "a calculated one from the Alexandria database"}, "ground_state": {"method": "r²SCAN", "program": "our DFT code", "energy_above_hull_meV_per_atom": 60, "magnetic_order": "none"}, "run_times": {"this_property": ["Our DFT code, r²SCAN single point with Bader charges (16 atoms, 300 k-points): 40 s on 16 vCPUs (Intel Xeon)."]}}